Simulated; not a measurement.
{"material": "amorphous SiO₂/largely crystalline HfO₂ with an oxide layer of 50% B and 50% In", "family": "dipole layers between amorphous silica and largely crystalline hafnia", "design": {"dopant": "B", "codopant": "In", "share": 50}, "added_cations_1e14_per_cm2": {"B": 3.63, "In": 3.63}, "method": "Learned potentials made this structure. NEP89 quenched the two films, and PET-MAD relaxed them, and then, with every mass set to 25 u, melted the middle of the stack at 5000 K, held it at 3200 K for 4.5 ps, cooled it to 1400 K in 9 ps and then to 100 K, and relaxed it. r²SCAN at 500 eV (PAW, Γ point, dipole correction) then relaxed it for up to 12 steps, towards 0.12 eV/Å. Atoms tagged 0 stayed where the potentials put them, and those tagged 2 moved as one body. The undoped stacks' and crystalline oxides' values were calculated beforehand in the DFT code, with the same PAW files. A threshold shift is the vacuum step of a blank, which is the same stack with a layer of HfO₂, less this stack's.", "check_against_measurements": "This method missed its check: for six elements, differences between mean shifts were 0.32 V off, where 0.25 was allowed and predicting no change gives 0.44. That supports a large change's direction, and not its size. The other quantities are unchecked. No measured shift was compared for B. No measured shift was compared for In.", "limits": "There is no silicon channel, gate metal or fixed charge, and the layer was put at the interface by hand. The potentials have no explicit long-range electrostatics. PET-MAD's energies favour large dipoles more than r²SCAN's do, so it probably exaggerates differences between layers. The slab's free faces can set its gap. The melt's height is fixed by an assumed volume for each oxide, which the added thickness mostly repeats.", "note": "This is one small glass. Its step scatters from glass to glass by 0.6 to 1.2 V, depending on the layer, so only the mean of many is a prediction. A state's shares are as the DFT code divides it among the atoms, and another division would give other shares.", "zero_of_the_shifts": "The blank only adds HfO₂ to HfO₂, which should shift nothing, yet its vacuum step lies 0.26 ± 0.05 V from that of the stack with no layer, for an unknown cause. So the zero of these shifts is unsure by about that much, and those from the blank were mostly more negative than the measured ones. This layer's mean shift is negative from the blank and positive from the stack with no layer, so the calculation doesn't show which way it moves a threshold.", "threshold_shift_of_all_cells_V": {"mean": -0.071, "standard_error": 0.074, "cells": 126, "mean_from_the_stack_with_no_layer": 0.189}, "r2SCAN": {"vacuum_step_hafnia_less_silica_eV": -0.984, "slab_gap_eV": 2.981, "highest_filled_state_shares": {"O": 0.92, "Si": 0.0, "Hf": 0.03, "B": 0.05, "In": 0.0}, "lowest_empty_state_shares": {"O": 0.53, "Si": 0.02, "Hf": 0.1, "B": 0.01, "In": 0.34}, "threshold_shift_V": -0.793, "largest_force_left_eV_per_angstrom": 0.484, "dopants": {"B": {"effective_coordination_number": 2.96, "oxygen_bond_angstrom": 1.375, "share_of_its_oxygens_on_Si": 0.42, "share_of_its_oxygens_on_Hf": 0.5}, "In": {"effective_coordination_number": 4.94, "oxygen_bond_angstrom": 2.145, "share_of_its_oxygens_on_Si": 0.26, "share_of_its_oxygens_on_Hf": 0.79}}, "Si_O_Si_bridges": 41, "oxygens_on_one_Si": 14, "O_O_bonds": 0}, "structure_from_the_learned_potentials": {"cell_angstrom": [10.5, 10.5, 29.0], "elements": "O O Si O Si Si Si O O O O Si O O O O O O O Si O Si O Si O Si Si O O Si O Si O O O O O Si O O Si O Si Si O O Si O O O O Si Si O O O Si O Si O O O O O O O O Si O Si Si O O O O O Hf O O Hf Hf Hf O O Hf O O O O O Hf O O Hf Hf Hf Hf O O O O O Hf O Hf O O O Hf O O O O O O O Hf Hf Hf Hf Hf O Hf Hf O O O O O O Hf O O Hf O O O Hf O O Hf O O O B B O B In O In O O O O In O In O O O O B O", "tags": "10101110010010010110101010010010010000111011101000000100111001110110001011212111111121122221121212111121122121122222111111212111111121111221111111111111111111111111", "positions_angstrom": [[3.228, 1.546, 10.061], [4.858, 1.587, 7.603], [4.939, 6.782, 9.497], [4.294, 5.002, 6.682], [0.849, 2.874, 13.666], [2.856, 2.042, 11.603], [6.338, 5.933, 18.027], [9.667, 4.363, 6.086], [8.791, 8.791, 8.229], [1.335, 2.338, 12.218], [9.619, 6.216, 7.749], [8.195, 3.984, 6.707], [4.253, 5.7, 10.472], [8.882, 0.385, 5.135], [7.023, 5.058, 6.351], [8.616, 5.19, 10.59], [2.601, 3.229, 5.87], [4.498, 2.752, 17.046], [9.899, 2.856, 10.361], [2.325, 1.642, 5.971], [8.596, 3.748, 17.021], [7.65, 1.052, 5.98], [6.856, 6.163, 16.492], [9.894, 7.629, 8.486], [6.015, 7.988, 13.083], [5.708, 5.776, 6.938], [1.197, 8.036, 6.21], [1.486, 7.237, 14.277], [0.794, 8.129, 7.807], [0.125, 5.529, 6.655], [5.727, 7.888, 10.379], [8.999, 10.402, 8.235], [2.305, 1.253, 7.574], [5.369, 4.889, 12.858], [0.942, 1.291, 5.228], [7.701, 0.554, 7.532], [5.988, 5.991, 8.526], [3.509, 1.893, 8.481], [7.25, 0.177, 13.772], [8.072, 7.528, 11.616], [4.062, 5.055, 11.949], [0.524, 9.231, 5.357], [6.652, 8.286, 11.642], [3.035, 7.481, 13.76], [1.08, 4.491, 13.745], [8.339, 3.732, 8.303], [0.484, 5.995, 13.857], [3.242, 3.494, 8.49], [4.696, 9.592, 7.047], [5.389, 7.23, 6.277], [7.774, 2.646, 5.928], [4.857, 0.524, 6.345], [4.173, 8.086, 6.954], [7.569, 2.566, 10.495], [3.883, 7.493, 8.448], [3.593, 0.827, 5.362], [8.571, 3.749, 9.89], [3.332, 8.971, 13.132], [9.267, 6.554, 11.195], [1.544, 5.079, 7.315], [6.196, 0.616, 5.447], [8.756, 0.884, 12.185], [3.488, 3.543, 11.787], [10.111, 7.319, 10.05], [0.556, 6.672, 5.589], [9.188, 0.382, 9.738], [3.202, 6.225, 12.747], [10.387, 0.167, 5.715], [2.803, 8.039, 6.094], [2.924, 4.26, 7.085], [8.902, 1.599, 10.733], [10.269, 0.291, 7.325], [5.083, 2.702, 20.578], [8.5, 0.82, 21.07], [6.125, 4.428, 22.042], [4.85, 6.481, 18.016], [1.85, 6.175, 23.018], [5.054, 6.158, 20.658], [4.454, 0.391, 15.319], [1.665, 6.344, 19.258], [5.763, 5.099, 14.754], [6.845, 9.872, 17.475], [4.903, 9.262, 17.498], [8.047, 0.918, 16.742], [9.535, 0.926, 22.796], [8.468, 4.466, 20.98], [6.879, 8.844, 15.738], [6.124, 0.928, 22.049], [8.321, 2.676, 23.143], [3.18, 7.926, 22.98], [7.013, 6.181, 21.423], [7.788, 9.489, 19.21], [4.124, 4.734, 15.802], [1.85, 9.672, 23.022], [4.116, 7.934, 21.16], [7.014, 2.677, 21.424], [1.93, 2.677, 18.984], [8.319, 6.17, 23.139], [8.507, 7.868, 21.055], [6.668, 3.414, 15.304], [7.621, 5.805, 14.148], [10.31, 9.571, 18.176], [9.537, 4.426, 22.783], [9.178, 7.662, 17.09], [6.683, 2.685, 17.283], [3.176, 0.924, 22.969], [0.099, 2.668, 22.08], [0.644, 8.05, 19.935], [7.014, 9.678, 21.427], [1.646, 2.236, 14.931], [2.571, 6.364, 21.192], [8.319, 9.672, 23.149], [0.098, 6.174, 22.083], [0.098, 9.672, 22.092], [6.123, 7.928, 22.05], [0.81, 4.421, 23.856], [4.059, 4.413, 21.14], [4.128, 0.932, 21.14], [8.201, 7.381, 15.328], [8.919, 4.315, 18.908], [3.937, 0.668, 17.159], [7.786, 2.484, 19.275], [9.536, 7.926, 22.792], [0.422, 8.784, 16.397], [3.178, 4.428, 22.968], [3.261, 0.858, 19.211], [5.835, 0.991, 18.016], [2.639, 9.689, 21.16], [1.994, 1.518, 17.14], [3.114, 7.94, 19.255], [3.62, 7.755, 17.154], [5.127, 9.672, 20.571], [0.81, 0.926, 23.865], [9.284, 7.877, 19.127], [1.613, 7.123, 17.287], [6.41, 4.363, 18.401], [9.942, 5.975, 15.098], [1.849, 2.673, 23.016], [0.809, 7.921, 23.864], [0.341, 0.438, 15.907], [1.724, 9.724, 19.258], [2.609, 4.54, 19.655], [2.354, 9.517, 17.188], [2.619, 2.574, 21.131], [2.52, 10.215, 13.027], [1.313, 1.41, 15.963], [10.246, 6.294, 12.445], [3.633, 3.837, 16.72], [8.721, 4.194, 15.017], [9.529, 8.909, 14.891], [5.364, 9.505, 14.253], [4.002, 7.505, 15.097], [6.967, 9.905, 11.522], [1.298, 10.236, 13.436], [3.339, 0.748, 12.477], [9.094, 0.551, 14.77], [10.155, 5.928, 19.042], [9.321, 1.022, 19.084], [0.771, 0.919, 19.694], [10.492, 3.161, 18.932], [2.459, 3.952, 17.347], [9.742, 2.617, 14.078], [7.612, 0.147, 12.466], [7.449, 6.487, 19.151]]}, "structure_after_r2SCAN": {"cell_angstrom": [10.5, 10.5, 29.0], "elements": "O O Si O Si Si Si O O O O Si O O O O O O O Si O Si O Si O Si Si O O Si O Si O O O O O Si O O Si O Si Si O O Si O O O O Si Si O O O Si O Si O O O O O O O O Si O Si Si O O O O O Hf O O Hf Hf Hf O O Hf O O O O O Hf O O Hf Hf Hf Hf O O O O O Hf O Hf O O O Hf O O O O O O O Hf Hf Hf Hf Hf O Hf Hf O O O O O O Hf O O Hf O O O Hf O O Hf O O O B B O B In O In O O O O In O In O O O O B O", "tags": "10101110010010010110101010010010010000111011101000000100111001110110001011212111111121122221121212111121122121122222111111212111111121111221111111111111111111111111", "positions_angstrom": [[3.302, 1.478, 10.054], [4.858, 1.587, 7.603], [4.912, 6.748, 9.492], [4.294, 5.002, 6.682], [0.906, 2.96, 13.42], [2.907, 1.938, 11.591], [6.644, 6.098, 17.769], [9.667, 4.363, 6.086], [8.791, 8.791, 8.229], [1.345, 2.254, 12.032], [9.619, 6.216, 7.749], [8.195, 3.984, 6.707], [4.235, 5.592, 10.395], [8.882, 0.385, 5.135], [7.023, 5.058, 6.351], [8.639, 5.204, 10.597], [2.601, 3.229, 5.87], [4.695, 2.964, 16.785], [9.924, 2.876, 10.319], [2.325, 1.642, 5.971], [8.803, 3.869, 16.838], [7.65, 1.052, 5.98], [7.2, 6.255, 16.242], [9.894, 7.629, 8.486], [6.124, 7.951, 13.076], [5.708, 5.776, 6.938], [1.197, 8.036, 6.21], [1.71, 7.178, 14.036], [0.794, 8.129, 7.807], [0.125, 5.529, 6.655], [5.643, 7.853, 10.414], [8.999, 10.402, 8.235], [2.305, 1.253, 7.574], [5.712, 4.699, 12.545], [0.942, 1.291, 5.228], [7.701, 0.554, 7.532], [5.988, 5.991, 8.526], [3.509, 1.893, 8.481], [7.265, 0.252, 13.699], [8.077, 7.606, 11.436], [4.277, 4.893, 11.861], [0.524, 9.231, 5.357], [6.645, 8.297, 11.595], [3.258, 7.44, 13.603], [1.183, 4.553, 13.34], [8.339, 3.732, 8.303], [0.63, 6.026, 13.682], [3.242, 3.494, 8.49], [4.696, 9.592, 7.047], [5.389, 7.23, 6.277], [7.774, 2.646, 5.928], [4.857, 0.524, 6.345], [4.173, 8.086, 6.954], [7.598, 2.587, 10.507], [3.883, 7.493, 8.448], [3.593, 0.827, 5.362], [8.587, 3.773, 9.886], [3.42, 8.843, 12.762], [9.273, 6.598, 11.153], [1.544, 5.079, 7.315], [6.196, 0.616, 5.447], [8.806, 0.853, 12.131], [3.596, 3.411, 11.828], [10.171, 7.314, 10.023], [0.556, 6.672, 5.589], [9.207, 0.393, 9.724], [3.622, 6.078, 12.812], [10.387, 0.167, 5.715], [2.803, 8.039, 6.094], [2.924, 4.26, 7.085], [8.934, 1.621, 10.706], [10.269, 0.291, 7.325], [5.395, 2.865, 20.329], [8.824, 0.987, 20.798], [6.438, 4.595, 21.779], [5.238, 6.818, 17.748], [2.164, 6.342, 22.755], [5.374, 6.335, 20.392], [4.626, 0.562, 15.022], [1.954, 6.513, 18.991], [6.028, 5.254, 14.417], [7.044, 10.07, 17.355], [5.11, 9.525, 17.185], [8.19, 1.09, 16.562], [9.849, 1.093, 22.533], [8.779, 4.632, 20.724], [7.176, 8.944, 15.673], [6.437, 1.095, 21.786], [8.635, 2.843, 22.88], [3.493, 8.093, 22.717], [7.326, 6.347, 21.16], [8.027, 9.617, 19.015], [4.419, 4.966, 15.545], [2.164, 9.839, 22.759], [4.43, 8.101, 20.908], [7.327, 2.844, 21.161], [2.239, 2.878, 18.732], [8.633, 6.337, 22.876], [8.83, 8.006, 20.79], [6.871, 3.584, 15.094], [7.892, 5.968, 13.894], [10.563, 9.802, 17.959], [9.85, 4.593, 22.52], [9.57, 7.827, 16.808], [6.865, 2.89, 17.104], [3.489, 1.091, 22.706], [0.412, 2.835, 21.817], [0.942, 8.223, 19.684], [7.327, 9.845, 21.164], [1.767, 2.4, 14.666], [2.882, 6.518, 20.93], [8.632, 9.839, 22.886], [0.411, 6.34, 21.82], [0.411, 9.839, 21.828], [6.436, 8.095, 21.787], [1.124, 4.588, 23.593], [4.38, 4.583, 20.883], [4.437, 1.105, 20.879], [8.526, 7.525, 15.152], [9.232, 4.508, 18.673], [4.146, 0.9, 16.877], [8.054, 2.675, 19.048], [9.849, 8.093, 22.529], [0.806, 9.139, 16.017], [3.491, 4.595, 22.705], [3.53, 1.064, 18.95], [6.017, 1.201, 17.824], [2.96, 9.865, 20.91], [2.209, 1.76, 16.878], [3.406, 8.118, 19.028], [3.863, 7.981, 16.992], [5.436, 9.842, 20.297], [1.123, 1.093, 23.602], [9.608, 8.061, 18.835], [1.898, 7.357, 17.044], [6.536, 4.55, 18.183], [10.192, 5.982, 14.987], [2.163, 2.84, 22.753], [1.122, 8.087, 23.6], [0.354, 0.815, 15.821], [1.975, 9.932, 19.054], [2.967, 4.723, 19.362], [2.602, 9.78, 17.028], [2.937, 2.768, 20.876], [2.788, 10.038, 13.252], [1.434, 1.669, 15.765], [10.266, 6.467, 12.398], [3.868, 4.082, 16.45], [8.888, 4.321, 14.847], [9.738, 9.155, 14.616], [5.583, 9.477, 14.33], [4.171, 7.729, 14.938], [6.933, 9.923, 11.482], [1.942, 9.916, 14.296], [3.219, 0.665, 12.547], [9.108, 0.729, 14.655], [10.474, 6.102, 18.789], [9.635, 1.229, 18.804], [1.072, 1.146, 19.493], [10.799, 3.36, 18.681], [2.682, 4.209, 17.049], [9.818, 2.724, 13.835], [7.62, 0.16, 12.404], [7.805, 6.589, 18.868]]}, "run_times": ["melt and quench of 2 cells with the learned potential PET-MAD, 64 runs (164 atoms): 2,041 to 6,182 s each on 4 vCPUs (AMD EPYC, Intel Xeon).", "r²SCAN relaxation, 128 runs (164 atoms): 115 to 1,090 s each on 16 vCPUs (AMD EPYC, Intel Xeon).", "HSE06 single point, 4 runs (164 atoms): 442 to 849 s each on 16 vCPUs (AMD EPYC, Intel Xeon)."]}